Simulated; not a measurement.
{"material": "amorphous As₃₂Si₂₅Te₄₃", "family": "selector and phase-change alloys", "design": {"base": "Te", "second": "Si", "second_percent": 25, "third": "As", "third_percent": 32, "fourth": null, "fourth_percent": 0}, "nominal_atomic_percent": {"As": 32.0, "Si": 25.0, "Te": 43.0}, "method": "One cell of this glass, which learned potentials quenched from the melt and DFT then relaxed. One cell's values scatter about the glass's. The melts were cooled under a load, which was chosen to bring six trial glasses near their measured densities. So fast a quench leaves more disorder than a real glass has, and the composition may really crystallise or unmix. VASP then calculated the cells in r²SCAN+rVV10 at one k-point, without spin. A learned potential proposes how the ions follow a strain or a field, and directions in which it slides are pinned. That can leave one cell's modulus a fifth too high. The moduli are Voigt's averages, an upper bound. Neighbours are counted within 0.4 Å of the sum of their covalent radii but not across four-membered rings, and their means are over the atoms. The mean bond length averages each kind of bond's median. The formation energy is from the elements' crystals and molecules, with no correction. The electrons' responses are plain r²SCAN's. The spectrum is of independent electrons on a finer mesh, with the empty bands raised by HSE06's shift. Tauc's line is fitted where α is 100,000 to 400,000 per cm. The index is at 1550 nm, from that spectrum alone. The index leaves out the defects' absorption, below the Tauc gap or under 0.25 eV in r²SCAN. A nearly gapless cell's index can be a fifth from the others'.", "check_against_measurements": {"summary": "Against measurements on chalcogenide films and glasses, this method's mean error, and its root-mean-square error in a change, were: density 3% low and 4% (32 cases, and 1 with no value); Young's modulus 14% low and 20% (32 cases); index 7% high and 11% (18 cases); dielectric constant κ 4% high and 24% (8 cases, and 2 with no value); Tauc gap 22% low and 29% (27 cases). Over amorphous materials of all sorts, they were 1% high and 2% for 50 bond lengths, and 1% high and 13% for 53 coordination numbers. Between like materials the Tauc gap did no better than predicting no change. There were too few cases to judge dielectric constant κ. No formation energy or thermal conductivity was compared.", "properties": {"density": {"bar": "met", "least_change_taken_as_resolved": "10%"}, "Young's modulus": {"bar": "missed, with an error in a change of 20%, against a bar of 13% and 44% for predicting no change", "least_change_taken_as_resolved": "22%"}, "refractive index": {"bar": "missed, with an error in a change of 11%, against a bar of 3.5% and 22% for predicting no change", "least_change_taken_as_resolved": "13%"}, "mean bond length": {"bar": "missed, with an error in a change of 2.7% among films, against a bar of 2% and 22% for predicting no change", "least_change_taken_as_resolved": "4%"}, "mean coordination number": {"bar": "missed, with an error in a change of 13% (15% among films), against a bar of 10% and 69% for predicting no change", "least_change_taken_as_resolved": "17%"}}, "failed": {"Tauc gap, between like materials": "an error in a change of 29%, against a bar of 9% and 24% for predicting no change"}}, "atoms_in_the_cell": {"As": 32, "Si": 25, "Te": 43}, "density_g_per_cm3": 4.497, "youngs_modulus_gpa": 21.529, "mean_coordination": 2.82, "mean_bond_length_angstrom": 2.516, "formation_energy_ev_per_atom": 0.043, "bulk_modulus_gpa": 13.618, "shear_modulus_gpa": 8.705, "failures": [], "structure_from_the_learned_potential": {"cubic_cell_side_angstrom": 14.623, "positions_angstrom": {"As": [[11.694, 13.683, 11.942], [11.711, 1.35, 6.699], [9.666, 4.962, 13.074], [13.376, 9.528, 10.365], [5.512, 9.023, 8.63], [5.592, 9.429, 12.283], [6.702, 9.76, 4.27], [4.575, 6.726, 8.151], [9.303, 0.851, 13.833], [6.618, 7.33, 4.821], [10.97, 6.259, 1.324], [0.322, 13.8, 13.931], [1.374, 7.667, 8.721], [9.033, 4.64, 10.705], [12.867, 6.782, 7.117], [14.435, 13.725, 9.36], [10.269, 8.442, 4.308], [11.684, 9.698, 0.667], [4.932, 12.516, 1.887], [7.926, 6.636, 13.646], [11.016, 13.697, 14.365], [5.699, 9.494, 2.038], [3.464, 2.29, 8.094], [2.738, 0.918, 10.004], [4.842, 4.151, 11.292], [9.542, 13.124, 10.87], [10.647, 6.468, 10.249], [11.478, 10.293, 5.349], [12.048, 3.614, 5.706], [9.483, 5.476, 3.192], [2.27, 7.538, 11.027], [3.308, 9.503, 2.726]], "Si": [[2.823, 5.227, 10.626], [10.293, 10.15, 7.396], [11.117, 3.727, 3.484], [3.245, 2.435, 11.808], [4.473, 7.528, 5.941], [9.151, 13.404, 5.273], [11.785, 8.184, 2.505], [4.006, 9.174, 10.499], [3.026, 13.883, 2.332], [2.934, 9.672, 0.377], [13.002, 0.4, 0.138], [0.137, 11.966, 0.873], [13.688, 7.412, 9.248], [5.383, 3.212, 9.198], [2.063, 0.415, 0.481], [8.268, 3.735, 2.085], [8.782, 9.844, 3.162], [3.256, 7.105, 2.654], [11.534, 10.64, 9.347], [13.227, 8.8, 5.857], [10.602, 6.436, 7.843], [0.676, 9.904, 8.993], [14.102, 1.478, 6.995], [10.92, 1.283, 12.13], [6.021, 1.006, 3.702]], "Te": [[0.206, 10.612, 6.623], [6.4, 4.936, 7.659], [3.624, 0.582, 4.393], [9.626, 4.396, 6.771], [6.977, 1.334, 9.733], [7.804, 13.623, 12.789], [9.747, 10.534, 11.146], [2.47, 11.227, 10.248], [13.025, 5.428, 10.667], [4.877, 14.086, 9.816], [6.01, 3.519, 3.217], [7.448, 0.604, 5.777], [5.842, 6.811, 2.292], [9.031, 9.619, 0.624], [14.07, 8.037, 3.58], [8.959, 12.348, 2.982], [11.973, 13.044, 8.605], [1.36, 4.011, 12.325], [12.54, 11.752, 2.063], [2.036, 6.032, 0.865], [2.681, 6.144, 4.879], [1.219, 12.35, 3.134], [1.129, 2.525, 1.453], [9.8, 1.773, 2.53], [3.963, 9.88, 6.66], [6.937, 7.342, 11.329], [13.599, 1.116, 2.519], [0.889, 14.052, 6.957], [0.519, 9.742, 14.323], [2.009, 4.44, 8.301], [8.558, 12.014, 7.311], [12.899, 4.606, 1.99], [7.487, 3.946, 14.213], [3.898, 11.88, 14.146], [14.043, 1.731, 9.552], [10.354, 2.472, 9.964], [12.69, 2.519, 13.396], [6.54, 14.582, 1.482], [0.369, 3.056, 5.352], [8.77, 8.155, 7.644], [4.102, 1.138, 13.781], [4.082, 7.716, 13.841], [11.558, 14.138, 4.862]]}}, "structure_relaxed_by_dft": {"cubic_cell_side_angstrom": 14.691, "positions_angstrom": {"As": [[11.815, 13.773, 12.069], [11.775, 1.378, 6.673], [9.638, 4.917, 13.109], [13.455, 9.641, 10.348], [5.601, 8.979, 8.721], [5.623, 9.482, 12.356], [6.713, 9.688, 4.286], [4.597, 6.722, 8.191], [9.349, 0.933, 13.852], [6.546, 7.255, 4.758], [11.015, 6.319, 1.279], [0.357, 14.007, 14.031], [1.37, 7.642, 8.795], [9.042, 4.605, 10.703], [12.914, 6.845, 7.196], [14.49, 13.636, 9.381], [10.35, 8.457, 4.34], [11.762, 9.721, 0.646], [4.938, 12.527, 1.857], [7.936, 6.627, 13.752], [11.092, 13.893, 14.489], [5.731, 9.491, 2.006], [3.462, 2.204, 8.223], [2.771, 0.867, 10.176], [4.854, 4.183, 11.387], [9.649, 13.202, 10.974], [10.618, 6.518, 10.279], [11.546, 10.355, 5.326], [12.042, 3.677, 5.705], [9.468, 5.532, 3.089], [2.293, 7.527, 11.083], [3.348, 9.684, 2.685]], "Si": [[2.834, 5.221, 10.679], [10.37, 10.184, 7.385], [11.088, 3.767, 3.498], [3.252, 2.474, 11.917], [4.465, 7.546, 5.972], [9.216, 13.417, 5.289], [11.821, 8.223, 2.504], [4.043, 9.15, 10.558], [3.071, 13.939, 2.345], [2.948, 9.845, 0.335], [13.102, 0.534, 0.195], [0.106, 12.156, 0.86], [13.729, 7.478, 9.329], [5.364, 3.204, 9.299], [2.117, 0.478, 0.537], [8.308, 3.717, 2.043], [8.806, 9.803, 3.186], [3.114, 7.27, 2.638], [11.576, 10.689, 9.332], [13.244, 8.828, 5.881], [10.626, 6.476, 7.866], [0.72, 9.907, 8.991], [14.185, 1.435, 6.997], [11.008, 1.313, 12.186], [6.109, 0.946, 3.729]], "Te": [[0.384, 10.446, 6.534], [6.412, 4.888, 7.72], [3.746, 0.437, 4.468], [9.683, 4.416, 6.745], [7.018, 1.376, 9.893], [7.955, 13.593, 12.951], [9.761, 10.59, 11.123], [2.528, 11.213, 10.249], [13.022, 5.492, 10.717], [4.957, 14.152, 9.95], [6.096, 3.452, 3.288], [7.548, 0.575, 5.808], [5.663, 6.815, 2.245], [9.118, 9.651, 0.633], [14.093, 8.061, 3.6], [8.959, 12.318, 3.016], [12.001, 13.098, 8.626], [1.331, 4.047, 12.376], [12.552, 11.828, 1.999], [1.857, 6.241, 0.832], [2.574, 6.314, 4.888], [1.162, 12.507, 3.129], [1.212, 2.588, 1.539], [9.832, 1.758, 2.509], [4.114, 9.933, 6.772], [7.05, 7.399, 11.444], [13.687, 1.269, 2.598], [0.833, 14.011, 6.969], [0.515, 9.933, 14.385], [2.05, 4.401, 8.348], [8.63, 12.057, 7.347], [12.887, 4.604, 1.987], [7.448, 3.923, 14.227], [3.971, 12.015, 14.134], [14.127, 1.555, 9.599], [10.53, 2.534, 9.996], [12.706, 2.623, 13.502], [6.555, 14.587, 1.475], [0.504, 3.021, 5.463], [8.809, 8.219, 7.584], [4.154, 1.299, 13.951], [4.077, 7.822, 13.917], [11.605, 14.234, 4.824]]}}, "run_times": ["melt and quench on a learned NEP in LAMMPS, and an anneal on PET-MAD-S 1.6, 6 runs (100 atoms): 739 to 815 s each on 4 vCPUs (Intel Xeon).", "r²SCAN+rVV10 relaxation in VASP, 6 runs (100 atoms): 277 to 886 s each on 16 vCPUs (AMD EPYC, Intel Xeon).", "r²SCAN response to a field in VASP, 3 runs (100 atoms): 1,249 to 1,988 s each on 16 vCPUs (AMD EPYC, Intel Xeon).", "r²SCAN+rVV10 force constants in VASP, 3 runs (100 atoms): 402 to 629 s each on 16 vCPUs (AMD EPYC, Intel Xeon).", "r²SCAN+rVV10 elastic constants in VASP, 6 runs (100 atoms): 653 to 1,799 s each on 16 vCPUs (AMD EPYC, Intel Xeon).", "HSE06 levels in VASP, 4 runs (100 atoms): 135 to 194 s each on 16 vCPUs (AMD EPYC, Intel Xeon).", "r²SCAN optical spectrum in VASP, 4 runs (100 atoms): 382 to 686 s each on 16 vCPUs (AMD EPYC, Intel Xeon).", "r²SCAN response to a field in VASP, with no result: 66 s on 16 vCPUs (AMD EPYC)."]}